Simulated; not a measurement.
{"formula": "Zr4SnC2Te", "space_group": "P-6m2", "property": "relaxed structure and formation energy", "method": {"name": "r²SCAN", "program": "dft", "known_error": "On alloys and other crystals with few anions or none in our tests, it missed measured formation enthalpies by 0.05 eV per atom and volumes by 1.5% on average. Its competing phases and elements may have used any of our builds. Put on one zero, their energies agreed within 0.13 meV per atom in nine of ten, but about one magnetic run in fifty ended in another state."}, "notes": ["A learned potential took the relaxation's first steps, and DFT finished it. No distortion of lower symmetry was looked for, except any that an order of spins or orbitals brings, so the crystal may be unstable against one.", "The values with spin–orbit coupling rest on a further run, with no atom moved. All the others leave it out.", "The hull is built from a list of measured and predicted phases of these elements, in the same method. Most of those were relaxed by a learned potential and then loosely by DFT, which in a few left the potential's cell as it was.", "In our tests the cohesive energies of 22 transition metals missed by 0.4 eV per atom on average, and a compound carries its elements' errors in proportion.", "The states at the Fermi level are averaged over about 0.1 eV.", "A label such as Zr1 counts that element's sites, in the structure's order.", "Our list of phases has no other structure of this formula, so none was compared."], "values": {"formation_energy_eV_per_atom": -0.943, "energy_above_hull_meV_per_atom": 31, "cohesive_energy_eV_per_atom": 6.38, "band_gap_eV": 0.0, "states_at_fermi_level_per_eV_per_atom": 0.33, "unenhanced_sommerfeld_coefficient_mJ_per_K2_per_mol_of_atoms": 0.78, "density_g_per_cm3": 7.24, "volume_Å3_per_atom": 18.2, "magnetic_order": "none", "formation_energy_with_spin_orbit_eV_per_atom": -0.942, "band_gap_with_spin_orbit_eV": 0.0, "states_at_fermi_level_with_spin_orbit_per_eV_per_atom": 0.33, "dimensions_of_bonding": 3, "is_polar": false, "nearest_neighbours_Å": {"Zr–C": 2.34, "Zr–Te": 2.95, "Zr–Sn": 3.12}, "neighbours": {"Zr1": "3 C at 2.35 Å, 3 Te at 2.95 Å and 9 Zr (3 at 3.14 and 6 at 3.47 Å) [ZrC₃Te₃ octahedron, angles 72 to 95°]", "Zr2": "3 C at 2.34 Å, 3 Sn at 3.12 Å and 9 Zr (3 at 3.14 and 6 at 3.47 Å)", "Sn": "6 Zr at 3.12 Å and 6 Sn at 3.47 Å [anticuboctahedron]", "C": "6 Zr (3 at 2.34 and 3 at 2.35 Å)", "Te": "6 Zr at 2.95 Å and 6 Te at 3.47 Å"}, "lowest_mixture_of_other_formulas": [{"formula": "Zr3SnC2", "space_group": "P6_3/mmc", "share_of_atoms": 0.75, "formation_energy_eV_per_atom": -0.951, "structure_is_by_analogy": true}, {"formula": "ZrTe", "space_group": "P-6m2", "share_of_atoms": 0.25, "formation_energy_eV_per_atom": -1.039, "structure_is_from": "the Materials Project"}], "energy_above_that_mixture_meV_per_atom": 31}, "structure": {"cell": {"a": 3.472, "c": 13.943}, "sites": [["Zr", "2g", 0, 0, 0.3448], ["Zr", "2h", "1/3", "2/3", 0.1713], ["Sn", "1a", 0, 0, 0], ["C", "2i", "2/3", "1/3", 0.2573], ["Te", "1d", "1/3", "2/3", 0.5]], "relaxed_in": "r²SCAN", "before_relaxation": {"source": "a calculated one from the Open Quantum Materials Database", "space_group": "P-6m2", "cell": {"a": 3.47, "c": 14.046}, "sites": [["Zr", "2g", 0, 0, 0.3444], ["Zr", "2h", "1/3", "2/3", 0.1709], ["Sn", "1a", 0, 0, 0], ["C", "2i", "2/3", "1/3", 0.2564], ["Te", "1d", "1/3", "2/3", 0.5]]}}, "notes_on_the_results": {"notes": ["Through its 3 C and 3 Te, Zr1 shares a face with 1 Zr, edges with 9 Zr, and corners with 9 Zr (Zr–C/Te–Zr 140 to 180°). Through its 3 C, Zr2 shares edges with 3 Zr, and corners with 9 Zr (Zr–C–Zr 96 to 180°). That count leaves out Sn.", "The formation energy is relative to ω-Zr (lower in r²SCAN than its usual form), grey Sn, graphite and trigonal Te.", "No lower state came from starting with parallel spins."]}, "run_times": {"relaxation_and_ground_state": ["The learned potential PET-MAD, first guess at the structure, which DFT may not use (8 atoms): 13 s on 4 vCPUs (AMD EPYC).", "r²SCAN single point, 5 runs (8 atoms): from 8 s (300 k-points, light settings) to 17 s (784 k-points) on 4 vCPUs (AMD EPYC), summing to 66 s.", "r²SCAN relaxation (8 atoms, 363 k-points, 5 steps): 18 s on 4 vCPUs (AMD EPYC).", "r²SCAN relaxation (8 atoms, 784 k-points, 5 steps): 8 s on 16 vCPUs (AMD EPYC).", "r²SCAN single point with band energies (8 atoms, 363 k-points, bands at 144 k-points): 24 s on 4 vCPUs (AMD EPYC).", "r²SCAN single point with density of states (8 atoms, 243 k-points, 1,944-point k-mesh for the density of states): 14 s on 4 vCPUs (AMD EPYC).", "r²SCAN+SOC single point with density of states (8 atoms, 243 k-points, 1,944-point k-mesh for the density of states): 22 s on 16 vCPUs (AMD EPYC).", "Together these used 17 vCPU-minutes."]}}